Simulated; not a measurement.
{"what": "The passage of one K atom through monolayer 1H-MoS₂ with no defect.", "series": ["Metals through monolayer 1H-MoS₂ with no defect (the metal changes)", "K through openings in monolayer 1H-MoS₂ (the opening changes)", "K through sheets with no defect (the sheet changes)"], "method": "Plane-wave PAW DFT in our DFT code, with a smooth cutoff about 450 eV, Gaussian smearing of 0.01 eV, a dipole correction and a search for lower electronic states at each minimum and top. Structures, and every value that names no other method, are from r²SCAN+rVV10 on Γ alone, at its own lattice constant. The values of HSE06+rVV10, rev-vdW-DF2, RPBE are single points at those structures, and not their own minima or saddles. HSE06's rVV10 has our DFT code's own fitted damping. RPBE has no dispersion. Each value under energies includes the change that r²SCAN+rVV10 gave on a Γ-centred 3×3 k-mesh. The periodic cell is neutral, with one guest, and the sheet free-standing, with no substrate, metal film or field. Energies are static, with no zero-point or thermal terms, and with collinear spin and no spin–orbit coupling.", "search": "The learned potential PET-MAD-S 1.6 proposed the structures: it dropped the atom on up to ten spots of each face (or of one, where they're alike) and put it at 16 random places in the sheet, all within 2.4 Å of the cell's middle, and relaxed 11 ways through, of which 3 had their minima relaxed in DFT. The minima and tops given here were then relaxed in r²SCAN+rVV10, with every atom free and the cell fixed, the tops by a climbing elastic band. The atom was also dropped on any of the usual sites that those lacked in r²SCAN+rVV10 itself. The path is the lowest over all those hops, which may be joined through copies by symmetry. Hops that looked far lower than the highest weren't climbed. No path was tried on which the atom stays behind in place of one of the sheet's, so a lower route may exist. The landings and the path were chosen on the coarser k-mesh. In choosing the deepest minimum, one more within 0.15 eV of the lowest was also compared on the finer one.", "lab_check": "The barriers are unchecked, as we found no measured one for a metal's passage through a known opening. Against related measurements, mostly on supported sheets or bulk crystals, r²SCAN+rVV10 missed two of our marks. Taking a top under the free atom's energy plus 0.3 eV as passable, it gave 4 of 5 reported outcomes (3 of them inferred with DFT's help), but not the only one that was blocked, Au at bilayer silica. For K on graphene it gave a binding 46% (0.46 eV) stronger, and a height just over 7% lower, than those on graphite, against marks of 25% and 7%. It met our marks on 6 bond lengths in graphene's holes (1.2% off on average; 4 are EXAFS fits of N-doped carbon powders) and on adatoms' sites and magnetism (5 of 6 right, but not Co's site).", "known_errors": "The search can miss a lower path or minimum. A second one, with other random starts and twice the effort, moved 5 of 58 random cases' barriers by over 0.1 eV: one down by 0.4 eV (53%), and four up by 8 to 14%. Another learned potential led DFT to a barrier over 0.1 eV lower in 2 of 27 (by 4 to 5%), and to such a deeper minimum in 1 of 28 (by 7% of its binding). Cells about twice as large moved 10 barriers by 0.05 eV on average (1.5% of their mean, but 45% of the smallest), and their binding energies by up to 7%, though the cases that depend most on the k-mesh weren't among them. In 4 cases VASP, on the same structures, differed by up to 0.02 eV in the barrier (at most 8%) and up to 0.13 eV in the binding energy (29% of that one).", "definitions": "A minimum counts if the guest has pulled none of the sheet's atoms from its place, or else only where no other was found. A landing is the lowest such one that an atom dropped from that side relaxed into, which can lie within the sheet, or at which the proposed paths stopped at over 2.1 Å from the middle on that side, if the way from there has the same top. A barrier is the path's top over that landing, so it leaves out the energy to get away again afterwards. The binding energy is the free atom's and the empty sheet's, less that of the deepest minimum that counts, which needn't lie on the path. A height is over the sheet's middle plane, as that lies about the atom. The solid metal is bcc K.", "empty_sheet": {"cell": "Mo27S54", "unstrained_lattice_constant_A": 3.172, "faces_are_alike": true, "widest_straight_channel_radius_to_the_nuclei_A": 1.83, "cell_moment_muB": {"r²SCAN+rVV10": 0.0, "HSE06+rVV10": 0.0, "rev-vdW-DF2": 0.0, "RPBE": 0.0}, "highest_filled_and_lowest_empty_level_from_the_upper_vacuum_eV": {"r²SCAN+rVV10": [-6.17, -4.39], "HSE06+rVV10": [-6.45, -4.27]}}, "free_atom_moment_muB": {"r²SCAN+rVV10": 1.0, "HSE06+rVV10": 1.0, "rev-vdW-DF2": 1.0, "RPBE": 1.0}, "energies": {"barrier_from_above_eV": {"r²SCAN+rVV10": 10.74, "HSE06+rVV10": 10.33, "rev-vdW-DF2": 10.35, "RPBE": 10.91}, "binding_energy_eV": {"r²SCAN+rVV10": 1.94, "HSE06+rVV10": 1.91, "rev-vdW-DF2": 1.62, "RPBE": 1.22}, "top_over_the_free_atom_eV": {"r²SCAN+rVV10": 8.8, "HSE06+rVV10": 8.42, "rev-vdW-DF2": 8.74, "RPBE": 9.69}, "deepest_minimum_over_the_solid_metal_eV": {"r²SCAN+rVV10": -1.02}, "top_over_the_solid_metal_eV": {"r²SCAN+rVV10": 9.72}}, "agreement": {"barrier_from_above": "The 4 functionals span 0.58 eV (5% of r²SCAN+rVV10's value), and agree on the sign.", "binding_energy": "The 4 functionals span 0.72 eV (37% of r²SCAN+rVV10's value), and agree on the sign.", "top_over_the_free_atom": "The 4 functionals span 1.27 eV (14% of r²SCAN+rVV10's value), and agree on the sign."}, "rates": {"about": "log₁₀ of the passages a second of an atom at the upper landing, by Arrhenius's law with an assumed, and not calculated, attempt frequency of 10¹³ per second. It leaves out getting away on the far side, and the atom's leaving by easier ways.", "at_100_C": {"r²SCAN+rVV10": -132.1, "HSE06+rVV10": -126.5, "rev-vdW-DF2": -126.8, "RPBE": -134.4, "spread_in_decades": 7.8}, "at_400_C": {"r²SCAN+rVV10": -67.4, "HSE06+rVV10": -64.3, "rev-vdW-DF2": -64.5, "RPBE": -68.7, "spread_in_decades": 4.3}}, "landing_from_above": {"height_A": 4.03, "nearest_neighbours_A": {"S": [3.1, 3.1, 3.1]}, "guest_hirshfeld_moment_muB": 0.0, "guest_bader_charge_e": 0.9, "largest_move_of_a_sheet_atom_A": 0.02, "cell_moment_muB": {"r²SCAN+rVV10": 1.0, "HSE06+rVV10": 1.0, "rev-vdW-DF2": 1.0, "RPBE": 1.0}, "about_the_moments": "On the finer k-mesh r²SCAN+rVV10 gives the cell 0.56 μB, so these moments, and the splitting of any levels, come partly from the coarser one.", "highest_filled_and_lowest_empty_level_from_the_upper_vacuum_eV": {"r²SCAN+rVV10": [-3.37, -3.3], "HSE06+rVV10": [-3.46, -3.18]}}, "top_of_the_path": {"height_A": 0.0, "nearest_neighbours_A": {"Mo": [2.27, 2.89, 2.89, 3.34, 3.36], "S": [2.57, 2.58, 2.96, 2.96, 2.97, 2.97]}, "guest_hirshfeld_moment_muB": 0.04, "guest_bader_charge_e": 0.6, "sheet_bonds_opened": ["Mo–S from 2.40 to 4.51 Å", "Mo–S from 2.40 to 4.51 Å"], "sheet_bonds_made": ["Mo–S from 3.98 to 2.47 Å", "Mo–S from 3.98 to 2.47 Å"], "largest_move_of_a_sheet_atom_A": 1.63, "cell_moment_muB": {"r²SCAN+rVV10": 1.0, "HSE06+rVV10": 1.0, "rev-vdW-DF2": 1.0, "RPBE": 1.0}, "highest_filled_and_lowest_empty_level_from_the_upper_vacuum_eV": {"r²SCAN+rVV10": [-5.53, -5.19], "HSE06+rVV10": [-5.83, -5.01]}, "energy_of_bending_the_sheet_alone_eV": 8.27}, "path": {"about": "From above to below, in r²SCAN+rVV10, without the finer mesh. Energies count from the landing from above, and the images' include the smearing's entropy.", "steps": [{"minimum_eV": 0.0, "height_A": 4.03, "nearest_neighbours_A": {"S": [3.1, 3.1, 3.1]}}, {"hop": "climbed", "top_eV": 10.79, "images_height_A": [4.04, 3.87, 3.23, 1.51, 0.0, -1.52, -3.25, -3.87, -4.04], "images_eV": [0.03, 0.2, 5.49, 9.61, 10.79, 9.59, 5.45, 0.2, 0.03], "images_cell_moment_muB": [1.0, 1.0, 1.0, 1.0, 1.0, 1.0, 1.0, 1.0, 1.0]}, {"minimum_eV": 0.0, "height_A": -4.03, "nearest_neighbours_A": {"S": [3.1, 3.1, 3.1]}}], "higher_paths_tops_eV": [12.91, 13.47]}, "structures": {"about": "Cartesian positions in Å, from r²SCAN+rVV10, of the guest and of 24 of the sheet's atoms about its way.", "cell": [[14.276, 8.242, 0.0], [-14.276, 8.242, 0.0], [0.0, 0.0, 17.0]], "empty": ["Mo 3.17 1.83 0.00", "S -3.17 3.66 1.56", "S -3.17 3.66 -1.56", "Mo 0.00 1.83 0.00", "S 1.59 0.92 1.56", "S 1.59 0.92 -1.56", "Mo -1.59 4.58 0.00", "S 0.00 3.66 1.56", "S 0.00 3.66 -1.56", "Mo 1.59 4.58 0.00", "Mo 0.00 -3.66 0.00", "Mo -1.59 -0.92 0.00", "S 0.00 -1.83 1.56", "S 0.00 -1.83 -1.56", "Mo 1.59 -0.92 0.00", "S 3.17 -1.83 1.56", "S 3.17 -1.83 -1.56", "S -3.17 -1.83 1.56", "S -3.17 -1.83 -1.56", "S -4.76 0.92 1.56", "S -4.76 0.92 -1.56", "Mo -3.17 1.83 0.00", "S -1.59 0.92 1.56", "S -1.59 0.92 -1.56"], "landing_from_above": ["K 0.00 1.83 4.03", "Mo 3.18 1.84 0.00", "S -3.18 3.67 1.56", "S -3.18 3.67 -1.55", "Mo 0.00 1.83 0.01", "S 1.60 0.90 1.55", "S 1.59 0.91 -1.54", "Mo -1.60 4.59 0.00", "S 0.00 3.68 1.55", "S 0.00 3.67 -1.54", "Mo 1.60 4.59 0.00", "Mo 0.00 -3.67 0.00", "Mo -1.59 -0.93 0.00", "S 0.00 -1.84 1.56", "S 0.00 -1.84 -1.55", "Mo 1.59 -0.93 0.00", "S 3.17 -1.84 1.55", "S 3.17 -1.84 -1.55", "S -3.18 -1.84 1.55", "S -3.17 -1.84 -1.55", "S -4.77 0.92 1.55", "S -4.76 0.92 -1.55", "Mo -3.18 1.84 0.00", "S -1.60 0.91 1.55", "S -1.59 0.91 -1.54"], "top_of_the_path": ["K -0.56 1.51 0.00", "Mo 3.60 1.59 0.00", "S -3.12 3.56 1.51", "S -3.12 3.56 -1.51", "Mo 1.41 2.65 0.00", "S 1.87 0.85 1.57", "S 1.87 0.85 -1.57", "Mo -1.58 4.71 0.00", "S 0.08 3.95 1.57", "S 0.08 3.95 -1.57", "Mo 1.60 5.07 0.00", "Mo -0.03 -3.60 0.00", "Mo -1.85 -1.08 0.00", "S -0.06 -1.75 1.52", "S -0.06 -1.75 -1.52", "Mo 1.68 -0.97 0.00", "S 3.25 -1.87 1.56", "S 3.25 -1.87 -1.56", "S -3.37 -1.98 1.57", "S -3.38 -1.98 -1.57", "S -5.00 0.81 1.57", "S -5.00 0.81 -1.57", "Mo -3.45 1.66 0.00", "S -2.18 0.58 1.77", "S -2.18 0.58 -1.77"]}, "run_times": ["relaxation with r²SCAN+rVV10 in our DFT code (3 atoms): 6 s on 8 vCPUs (AMD EPYC).", "starting structures, relaxed by the learned potential PET-MAD-S 1.6 (81 atoms): 48 s on 4 vCPUs (AMD EPYC).", "r²SCAN+rVV10 relaxations in our DFT code, with searches for lower electronic states, 12 runs (81 to 82 atoms): 88 to 1,130 s each on 16 vCPUs (AMD EPYC).", "a search for resting places and paths, by the learned potential PET-MAD-S 1.6 (82 atoms): 1,106 s on 8 vCPUs (AMD EPYC).", "r²SCAN+rVV10 climbing elastic band in our DFT code, with a search for lower electronic states at its top, 3 runs (82 atoms): 1,724 to 4,813 s each on 16 vCPUs (AMD EPYC).", "single points in our DFT code, with searches for lower electronic states, by r²SCAN+rVV10, rev-vdW-DF2, RPBE, 5 runs (1 to 82 atoms): 61 to 1,966 s each on 16 vCPUs (AMD EPYC, AMD EPYC 9755).", "HSE06+rVV10 single point in our DFT code, started from r²SCAN+rVV10's, with searches for lower electronic states, 4 runs (1 to 82 atoms): 13 to 77 s each on one H200.", "single points in our DFT code, with searches for lower electronic states, by r²SCAN+rVV10 (81 atoms): 254 s on 16 vCPUs (AMD EPYC).", "r²SCAN+rVV10 relaxation of the solid metal in our DFT code (1 atoms): 17 s on 8 vCPUs (AMD EPYC)."]}